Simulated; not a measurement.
{"formula": "Cs2Cd2O3", "space_group": "P2_1/c", "property": "refractive index and optical absorption", "method": {"name": "r²SCAN by independent particles, moved to HSE06's gap, without excitons, local fields, phonons or spin–orbit coupling", "program": "dft", "known_error": "In our tests on 54 crystals with direct gaps over 1.2 eV, it missed the refractive index measured below the gap by 3% on average, while Abbe numbers were about a quarter too high, and absorption near the edge was often only half the measured."}, "notes": ["The onsets share the error of HSE06's gap. In our tests on 31 oxides and halides of Zn, Cd, Ga, In, Ge, Sn or Sb, HSE06's gap was nearly always narrower than the measured one, by 0.55 eV on average.", "The remaining notes are on the crystal's structure and ground state.", "The gap of an oxide of Zn, Cd, In or tetravalent Sn in r²SCAN is often half the real one."], "structure": {"cell": {"a": 6.545, "b": 6.802, "c": 7.206, "beta": 115.4}, "sites": [["Cs", "4e", 0.1827, 0.1331, 0.419], ["Cd", "4e", 0.3366, 0.6166, 0.5779], ["O", "2a", 0, 0, 0], ["O", "4e", 0.4064, 0.6357, 0.2991]], "relaxed_in": "r²SCAN", "starting_structure": "a calculated one, made by putting other elements into a structure from the Materials Project or the Crystallography Open Database and relaxing it with the learned potential PET-OMat"}, "values": {"refractive_index_at_long_wavelengths": 2.02, "electronic_permittivity": 4.09, "refractive_index_at_589_nm": 2.22, "refractive_index_at_589_nm_by_polarisation": {"at 22° from c": 2.18, "along b": 2.22, "at 47° from a": 2.26}, "birefringence_at_long_wavelengths": 0.028, "birefringence_at_589_nm": 0.077, "abbe_number": null, "onset_of_direct_absorption_at_1_per_μm_eV": 2.2, "onset_above_band_gap_eV": 0.08, "onset_of_direct_absorption_at_10_per_μm_eV": 3.23, "direct_absorption_at_589_nm_per_μm": 0, "efficiency_of_an_ideal_solar_cell_0.5_μm_thick_by_direct_absorption_percent": 18.2}, "ground_state": {"method": "r²SCAN", "program": "dft", "energy_above_hull_meV_per_atom": 16, "magnetic_order": "none"}, "notes_on_the_results": {"notes": ["Every transition is moved up by 0.85 eV, which makes the least direct gap 2.12 eV, as in HSE06. That is also its band gap.", "The transition across r²SCAN's least direct gap, at Γ, is allowed: its Kane energy 2|p|²/m is 1.17 eV, as a mean over polarisations. Another strong transition lies only 0.13 eV higher, and isn't counted.", "Some polarisation reaches 1 per μm at 2.13 eV, and at 2.30 eV all of them do, a spread of 0.17 eV. The first polarisation lies at 53° from a and the last at 25° from c, 88° apart.", "Up to 9 eV, the mean ε₂, smoothed by 0.1 eV, has a peak of 3.3 at 7.1 eV.", "The mean index rises by 0.0961 from 656 to 486 nm, for an Abbe number of 12.7, which doesn't count, since the crystal absorbs at or near those wavelengths.", "Sunlight (AM1.5G) offers 12.1 mA/cm² above the band gap of 2.12 eV, of which a film 500 nm thick on a mirror, with no reflection at its front, absorbs 10.9. With only the radiative loss of a perfect absorber with that gap, a film's efficiency would be 18.2%."]}, "run_times": {"this_property": ["HSE06 single point (14 atoms, 48 k-points): 22 s on 16 vCPUs (Intel Xeon).", "r²SCAN single point with independent-particle optics (14 atoms, 60 k-points, 30-point k-mesh for the optics, 132 bands, k·p interpolation between the k-points): 44 s on 4 vCPUs (AMD EPYC).", "r²SCAN single point with independent-particle optics (14 atoms, 60 k-points, 1 k-point for the optics, 21 empty bands): 17 s on 4 vCPUs (AMD EPYC).", "Together these used 9.9 vCPU-minutes."]}}